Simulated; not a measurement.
{"formula": "Ga3Te3I", "space_group": "Pnma", "property": "effective masses", "method": {"name": "r²SCAN+rVV10 without spin–orbit coupling or phonons, as the bare bands' conductivity masses, averaged over each edge's carriers at 300 K", "program": "The DFT code and BoltzTraP2 26.3.1", "known_error": "In our tests against HSE06 with spin–orbit coupling, r²SCAN's mean masses were 8% off for the electrons of 12 semiconductors and 13% off for the holes of nine, which were mostly too light."}, "notes": ["A carrier's mass is the harmonic mean over directions.", "The distance to the next band is the least at one k-point, among the states within 0.1 eV of the edge.", "Spin–orbit coupling on its heavy atoms can change the masses markedly.", "Spin–orbit coupling splits a degenerate valence top, and can make the holes' density-of-states mass lighter.", "Coordinates of k are in the reciprocal axes of the conventional cell.", "The remaining notes are on the crystal's structure and ground state.", "The gap in r²SCAN+rVV10 is typically 20 to 30% too narrow, by our tests."], "structure": {"cell": {"a": 11.205, "b": 4.1, "c": 19.59}, "sites": [["Ga", "4c", 0.0584, 0.25, 0.0996], ["Ga", "4c", 0.1605, 0.25, 0.6325], ["Ga", "4c", 0.1729, 0.25, 0.9939], ["Te", "4c", 0.0838, 0.25, 0.8686], ["Te", "4c", 0.1722, 0.25, 0.4983], ["Te", "4c", 0.2325, 0.25, 0.1926], ["I", "4c", 0.4433, 0.25, 0.8295]], "relaxed_in": "r²SCAN+rVV10", "starting_structure": "a measured one from the Crystallography Open Database"}, "values": {"electron_mass_mₑ": 0.28, "electron_masses_by_direction_mₑ": {"along b": 0.14, "along a": 0.37, "along c": 1.1}, "electron_density_of_states_mass_mₑ": 0.36, "effective_density_of_conduction_states_at_300_K_per_cm3": 5.5e+18, "conduction_bottom_at": "Γ", "distance_to_the_next_conduction_band_eV": 0.0, "hole_mass_mₑ": 1.8, "hole_masses_by_direction_mₑ": {"along a": 1.2, "along b": 1.4, "along c": 5.8}, "hole_density_of_states_mass_mₑ": 4.3, "effective_density_of_valence_states_at_300_K_per_cm3": 2.3e+20, "valence_top_at": "near k = (0.36, 0.05, 0.17)", "distance_to_the_next_valence_band_eV": 0.0}, "ground_state": {"method": "r²SCAN+rVV10", "program": "dft", "energy_above_hull_meV_per_atom": 0, "magnetic_order": "none"}, "notes_on_the_results": {"notes": ["Two bands meet at the valence top, to within 5 meV."]}, "run_times": {"this_property": ["r²SCAN+rVV10 single point with band energies, 6 runs (28 atoms, 10 k-points): from 22 s (bands at 22 k-points) to 2.5 min (bands at 320 k-points) on 16 vCPUs (AMD EPYC), summing to 8.7 min.", "r²SCAN+rVV10 single point with band energies (28 atoms, 10 k-points, bands at 1 k-point): 21 s on 4 vCPUs (AMD EPYC).", "BoltzTraP2, band interpolation and Boltzmann transport (28 atoms, 13 bands, 447 irreducible k-points): 7 s on 4 vCPUs (AMD EPYC).", "Together these used 2.4 vCPU-hours."]}}